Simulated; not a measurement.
{"formula": "La2MnO2Se2", "space_group": "Cmc2_1", "property": "lattice thermal conductivity", "of": {"temperature_K": 300}, "method": {"name": "the phonons' Boltzmann equation with three-phonon, four-phonon and isotope scattering but none by spins, and wave-like tunnelling between branches, on forces from r²SCAN", "program": "The DFT code, phono3py 4.13 and FourPhonon 1.3, with our own scripts for the force constants", "known_error": "Our test against measurement left out runs that failed such a check."}, "notes": ["The crystal is taken as perfectly ordered, and any mixing of its elements on one kind of site, as in a solid solution, would usually lower the conductivity, and greatly if their masses differ widely.", "The forces are those of the antiferromagnetic state that was calculated, at 0 K. Heat that the spins carry is left out, and so is their scattering of phonons. That scattering would lower the lattice's part, above all where the spins are disordered. In our test at 300 K, MnF₂, MnO and MnTe, and NiO and Fe₂O₃ with a U, came out at 0.7 to 1.4 times their measured conductivities, but Cr₂O₃ at 3.4 times.", "An element's sites are numbered in the order in which the structure lists them.", "Wavevectors q are in the reciprocal axes of the conventional cell.", "The remaining notes are on the crystal's structure and ground state.", "r²SCAN can choose the wrong magnetic order, or give one to a crystal that really has none."], "caution": "Some of these results are doubtful; see the notes after them.", "structure": {"cell": {"a": 4.017, "b": 16.494, "c": 17.57}, "sites": [["La", "4a", 0, 0.0742, 0], ["La", "4a", 0, 0.0768, 0.3275], ["La", "4a", 0, 0.2258, 0.8224], ["La", "4a", 0, 0.2334, 0.5036], ["Mn", "4a", 0, 0.3645, 0.6644], ["Mn", "4a", 0, 0.4132, 0.136], ["O", "4a", 0, 0.2083, 0.9587], ["O", "4a", 0, 0.2115, 0.3682], ["O", "4a", 0, 0.3684, 0.776], ["O", "4a", 0, 0.3709, 0.553], ["Se", "4a", 0, 0.003, 0.1656], ["Se", "4a", 0, 0.2634, 0.1645], ["Se", "4a", 0, 0.4177, 0.9885], ["Se", "4a", 0, 0.4242, 0.3515]], "relaxed_in": "r²SCAN", "starting_structure": "a calculated one from the Materials Project"}, "values": {"conductivity_W_per_m_K": null}, "ground_state": {"method": "r²SCAN", "program": "dft", "energy_above_hull_meV_per_atom": 18, "magnetic_order": "antiferromagnetic"}, "notes_on_the_results": {"notes": ["The conductivity isn't settled, since the mesh of phonons is too coarse for it.", "The solution itself came to 1.53 W/(m K), as a mean over directions. That and the figures below may be far off, and count as no values. The force constants were fitted to the forces in 70 randomly displaced supercells, with Born charges found by perturbation theory with PBEsol+U, on the crystal as relaxed in that, with a U of 3.9 eV on Mn.", "By direction, the solution came to 2.13 W/(m K) along a, 1.17 along b and 1.30 along c.", "The heat capacity is 1.80 MJ/(m³ K). In displacements as large as classical thermal motion's, the cubic forces are 16% of the harmonic ones. The strongest bonds set that figure, which says little of a loosely held atom. Over all the modes, most of which carry little heat, the phonons' widths are on average 3.6% of their frequencies, and would be 2.1% without four-phonon scattering. Four-phonon collisions make 20% of the scattering of those that carry the heat.", "Half of the heat is carried by phonons below 39 cm⁻¹, and nine tenths below 281, in a spectrum that reaches 544 and whose widest gap runs from 237 to 277. Half is carried by free paths of over 21 nm, in modes that hold 0.50% of the heat capacity. Half is carried by phonons that are faster than 2.3 km/s, and half by those that live longer than 8.6 ps. These medians follow whichever modes still carry the heat, so more scattering can raise them.", "By frequency, in steps of 50 cm⁻¹ from zero, the shares of the heat are 63, 15, 9, 2, 0, 1, 3 and 3%, with 3% above 400. By branch, counted from the lowest at each wavevector, the first 6 carry 12, 26, 12, 5, 10 and 1%, and the other 78 together 33%.", "These are the 8 modes with the largest shares of the heat on this mesh of 198 wavevectors, each with its number of equivalent wavevectors, its frequency, speed and lifetime, and their joint share: branch 2 at q = (0, 0, 1/3), ×2, 16 cm⁻¹, 2.4 km/s, 130 ps, 7.7%; branch 2 at q = (0, 1/3, 0), ×2, 17 cm⁻¹, 2.5 km/s, 90 ps, 5.8%; branch 5 at q = (0, 1/3, 1/3), ×4, 40 cm⁻¹, 3.8 km/s, 17 ps, 4.5%; branch 2 at q = (1/11, 1/3, 1/3), ×8, 30 cm⁻¹, 2.3 km/s, 23 ps, 4.0%; branch 3 at q = (1/11, 0, 0), ×2, 36 cm⁻¹, 4.6 km/s, 16 ps, 3.9%; branch 3 at q = (0, 1/3, 0), ×2, 30 cm⁻¹, 4.2 km/s, 15 ps, 2.9%; branch 5 at q = (1/11, 0, 1/3), ×4, 42 cm⁻¹, 4.0 km/s, 8.6 ps, 2.7%; branch 2 at q = (1/11, 1/3, 0), ×4, 25 cm⁻¹, 2.3 km/s, 22 ps, 2.2%. The modes nearest Γ also stand for the longer waves that the mesh misses, so their shares, and those of the lowest frequencies, depend on the mesh. The four-phonon rates are sampled at random, so the lifetime and share of a mode that is scattered mostly that way can be far off.", "It would be 30% higher without four-phonon scattering, 1% higher with one isotope of each element, and the same by relaxation times, which treat every collision as resisting the flow. Tunnelling between modes gives 18% of it, or 0.28 W/(m K), which is left out of the shares of the heat above. Our own correction for the longest sound waves, which phono3py's mesh samples poorly, gives 15% of the conductivity. In grains of 100 nm, whose walls scatter every phonon, it is 1.18 W/(m K), or 77% as much. That includes 0.28 W/(m K) of tunnelling, which was calculated again with the walls' scattering added to the modes' widths. Of the heat in those grains, tunnelling aside, half is carried below 51 cm⁻¹ and nine tenths below 337, and the lowest three branches carry 39%. With tunnelling, the conductivity within such a grain is 1.85 W/(m K) along a, 0.80 along b and 0.90 along c. Tunnelling isn't calculated again for the mean values without four-phonon scattering and with one isotope of each element, but is held at 0.28 W/(m K).", "By the fitted force constants, the lowest optical mode at Γ is 38 cm⁻¹, moving the atoms mostly along b, with 69% of its kinetic energy on La (20% on La4 and 19% on La1) and 23% on Se; and the lowest mode of the waves that double the cell, at q = (0, 0, 1/2), is 22 cm⁻¹, moving the atoms mostly along a, with 55% of its kinetic energy on La (14% on La2 and 14% on La1) and 30% on Se. Under 40 cm⁻¹ the fit can be off by tens of cm⁻¹, and can hide a weak instability. A mode can be low because its atoms are heavy, so these shares needn't show which atom is held most loosely.", "A separate calculation of its harmonic spectrum, by frozen waves, found no imaginary mode at its own wavevectors.", "The remaining notes are on the crystal's structure and ground state.", "The crystal's relaxation began in space group Cc with 28 atoms in the primitive cell, and ended within 0.03 Å of the higher symmetry of space group Cmc2_1.", "The crystal lies 18 meV per atom above another structure of this formula, one built by analogy with a form of Ce₂MnO₂Se₂, in space group P-4m2.", "Without a U, the gap in r²SCAN of a compound with moments on an open d shell can be several times too narrow."]}, "run_times": {"this_property": ["Drawing of randomly displaced supercells: 3 s on 4 vCPUs (AMD EPYC).", "r²SCAN single point, 74 runs (spin-polarised): from 27 s (84 atoms, 4 k-points) to 6.8 min (140 atoms, 12 k-points) on 16 vCPUs, summing to 1.7 h.", "PBEsol+U single point (28 atoms, 20 k-points, spin-polarised): 19 s on 16 vCPUs (AMD EPYC).", "PBEsol+U relaxation, 2 runs (28 atoms, spin-polarised): 64 s (20 k-points, 7 steps) and 80 s (80 k-points, 2 steps) on 16 vCPUs.", "PBEsol+U single point with band energies, 3 runs (28 atoms, 80 k-points, spin-polarised): from 78 s (bands at 9 k-points) to 2.2 min (bands at 52 k-points) on 16 vCPUs (AMD EPYC), summing to 5.1 min.", "PBEsol+U DFPT permittivity and Born charges with their ground state (28 atoms, 40 k-points, further k-points of its own for the field's response, spin-polarised): 12 min on 16 vCPUs (AMD EPYC).", "phono3py and FourPhonon, phonon Boltzmann transport with three-phonon scattering and randomly sampled four-phonon processes, after a fit of force constants to given forces (28 atoms, 198 three-phonon q-points): 6.8 min on 16 vCPUs (Intel Xeon).", "Together these used 35 vCPU-hours."]}}